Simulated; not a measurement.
{"formula": "Fe2Ir3Zn", "space_group": "P4/mmm", "property": "plasma frequency and Fermi velocity", "method": {"name": "r²SCAN", "program": "The DFT code and BoltzTraP2 26.3.1", "known_error": "In our tests on 28 metals, its plasma frequencies missed the measured ones by 13% in the median and were mostly too high, most of all in the magnets Fe and FeSn, at 1.7 and 2.6 times the measured."}, "notes": ["BoltzTraP2 interpolated the bands from 234 irreducible k-points. The sums over the Fermi surface are at 300 K, without spin–orbit coupling. The plasma frequency is Drude's, unscreened. All electrons are taken to have one mean free path λ, which isn't calculated. Correlations that make electrons heavier are left out.", "These are the figures of the magnetic order that is given, and can change much with that order.", "The remaining notes are on the crystal's structure and ground state.", "r²SCAN puts the magnetic metals Cr, Fe and Co too low in energy beside many of their compounds, so one that has been made can seem unstable, most of all where that element is among its competing phases.", "The magnetic orders were compared without spin–orbit coupling, which is strong on Ir, and can change which is lowest.", "r²SCAN can give a metal moments that are too large, or that the real one lacks, and can choose the wrong order."], "caution": "The crystal's structure or ground state is in some doubt; see the notes after the results.", "structure": {"cell": {"a": 3.015, "c": 8.966}, "sites": [["Fe", "2g", 0, 0, 0.17], ["Ir", "1c", 0.5, 0.5, 0], ["Ir", "2h", 0.5, 0.5, 0.3292], ["Zn", "1b", 0, 0, 0.5]], "relaxed_in": "r²SCAN", "starting_structure": "a calculated one from the Alexandria database"}, "values": {"plasma_frequency_eV": 5.18, "rms_fermi_velocity_1e5_m_per_s": 6.3, "resistivity_times_mean_free_path_1e-16_ohm_m2": 14.4, "lowest_plasma_frequency_eV": 4.24, "highest_plasma_frequency_eV": 5.59, "resistivity_times_mean_free_path_along_best_axis_1e-16_ohm_m2": 12.2, "resistivity_times_mean_free_path_along_worst_axis_1e-16_ohm_m2": 22.4, "spin_polarisation_of_current_percent": 50}, "ground_state": {"method": "r²SCAN", "program": "dft", "energy_above_hull_meV_per_atom": 20, "magnetic_order": "ferromagnetic"}, "notes_on_the_results": {"notes": ["The plasma frequency is 5.59 eV in the ab plane and 4.24 along c, with a root mean square of 5.18.", "The resistivity times λ is 12.2 × 10⁻¹⁶ Ω m² in the ab plane and 22.4 along c, with a harmonic mean of 14.4.", "The mean plasma frequency is 4.48 eV for the majority spin and 2.59 eV for the minority spin, which add in squares. In these sums the two spins have 0.15 and 0.21 states per eV and atom, with root-mean-square velocities of 8.48 and 4.11 × 10⁵ m/s. With one relaxation time, the current's spin polarisation is 50%, in favour of the majority spin.", "The remaining notes are on the crystal's structure and ground state.", "The crystal's relaxation moved far from the starting structure."]}, "run_times": {"this_property": ["r²SCAN single point with band energies (6 atoms, 1,024 k-points, bands at 98 k-points, spin-polarised): 26 s on 4 vCPUs (AMD EPYC).", "r²SCAN single point with band energies, 2 runs (6 atoms, 1,024 k-points, spin-polarised): 14 s (bands at 234 k-points) and 16 s (bands at 320 k-points) on 16 vCPUs (AMD EPYC).", "BoltzTraP2, band interpolation and Boltzmann transport, 2 runs (6 atoms, 13 bands): 21 s (98 irreducible k-points) and 29 s (234 irreducible k-points) on 4 vCPUs (AMD EPYC).", "Together these used 13 vCPU-minutes."]}}